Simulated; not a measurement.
{"formula": "Na2YWO4(PO4)", "space_group": "Ibca", "property": "effective masses", "method": {"name": "r²SCAN without spin–orbit coupling or phonons, as the bare bands' conductivity masses, averaged over each edge's carriers at 300 K", "program": "The DFT code and BoltzTraP2 26.3.1"}, "notes": ["A carrier's mass is the harmonic mean over directions.", "The distance to the next band is the least at one k-point, among the states within 0.1 eV of the edge.", "Coordinates of k are in the reciprocal axes of the conventional cell.", "The remaining notes are on the crystal's structure and ground state.", "In a wide-gap oxide of Ti, V, Nb, Ta, Mo or W, the gap in r²SCAN is typically 0 to 15% below the measured edge of absorption, by our tests."], "caution": "Some of these results are doubtful; see the notes after them.", "values": {"electron_mass_mₑ": 3.7, "electron_masses_by_direction_mₑ": {"along a": 1.9, "along b": 5.1, "along c": 13}, "electron_density_of_states_mass_mₑ": 4.4, "effective_density_of_conduction_states_at_300_K_per_cm3": 2.3e+20, "conduction_bottom_at": "Γ", "distance_to_the_next_conduction_band_eV": 0.0, "hole_mass_mₑ": 14, "hole_masses_by_direction_mₑ": {"along b": 9.6, "along a": 14, "along c": 24}, "hole_density_of_states_mass_mₑ": 14, "effective_density_of_valence_states_at_300_K_per_cm3": 1.3e+21, "valence_top_at": "zone-boundary point k = (0, 0, 1)", "distance_to_the_next_valence_band_eV": 0.0}, "structure": {"cell": {"a": 6.891, "b": 12.118, "c": 17.95}, "sites": [["Na", "16f", 0.0068, 0.0506, 0.1545], ["Y", "8d", 0.25, 0.3215, 0], ["W", "8e", 0, 0.25, 0.3213], ["P", "8d", 0.25, 0.0686, 0], ["O", "16f", 0.0399, 0.1298, 0.7675], ["O", "16f", 0.075, 0.1476, 0.0071], ["O", "16f", 0.2095, 0.2266, 0.3782], ["O", "16f", 0.2392, 0.0069, 0.5685]], "relaxed_in": "r²SCAN", "starting_structure": "a calculated one from the Materials Project"}, "ground_state": {"method": "r²SCAN", "program": "dft", "energy_above_hull_meV_per_atom": 24, "magnetic_order": "none"}, "notes_on_the_results": {"notes": ["A check of the slopes at some points suggests that the interpolation makes the holes about 10% too heavy."], "on_the_method": {"known_error": "We have no test on bands as narrow as its electrons' and holes', whose masses depend strongly on the functional, and whose real carriers often hop as small polarons."}}, "run_times": {"this_property": ["r²SCAN single point with band energies, 5 runs (52 atoms, 16 k-points): from 17 s (bands at 17 k-points) to 3.6 min (bands at 320 k-points) on 16 vCPUs (AMD EPYC), summing to 7.9 min.", "BoltzTraP2, band interpolation and Boltzmann transport (52 atoms, 25 bands, 225 irreducible k-points): 4 s on 4 vCPUs (AMD EPYC).", "Together these used 2.1 vCPU-hours."]}}